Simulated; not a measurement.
{"formula": "RbAuUTe3", "space_group": "Cmcm", "property": "altermagnetism and spin splitting", "method": {"name": "r²SCAN+rVV10", "program": "dft", "known_error": "Its classing of a given order agreed with a second analysis for all 137 antiferromagnets in our tests, so it is as sure as the calculated order and structure."}, "notes": ["These values belong to the calculated collinear order, which may well not be the real one, and another order would have others.", "The values leave out spin–orbit coupling.", "The remaining notes are on the crystal's structure and ground state.", "A partly filled 5f shell has several states in r²SCAN, and a calculation can end in one that is up to 0.1 eV per atom above the lowest, with another gap and another ranking of the magnetic orders.", "The moments on uranium are the spins alone, without the orbital moment, which opposes the spin and is usually as large or larger. The real moments on uranium, and their order, may be quite different, or they may vanish.", "Without spin–orbit coupling, a narrow gap in r²SCAN+rVV10 of a compound of Sb, Te, Hg or Tl can be too wide as well as too narrow.", "With spin–orbit coupling a gap in r²SCAN+rVV10 is usually too narrow, so it needn't be nearer the real one than the gap without.", "r²SCAN+rVV10 can choose the wrong magnetic order, or give one to a crystal that really has none."], "caution": "The crystal's structure or ground state is in some doubt; see the notes after the results.", "structure": {"cell": {"a": 4.383, "b": 16.024, "c": 11.392}, "sites": [["Rb", "4c", 0, 0.2474, 0.25], ["Au", "4c", 0, 0.538, 0.25], ["U", "4a", 0, 0, 0], ["Te", "4c", 0, 0.9299, 0.25], ["Te", "8f", 0, 0.3678, 0.5498]], "relaxed_in": "r²SCAN+rVV10", "starting_structure": "a calculated one from the Materials Project"}, "values": {"is_altermagnet": false, "largest_spin_moment_within_a_sphere_μB": 2.18}, "ground_state": {"method": "r²SCAN+rVV10", "program": "dft", "energy_above_hull_meV_per_atom": 0, "magnetic_order": "antiferromagnetic", "kind_of_order_is_decided_in_this_method": false}, "notes_on_the_results": {"notes": ["In the calculated order, spins are parallel out to 7.19 Å, and opposed in all of the U–U pairs at 8.31 Å and in none at 8.77 Å. The real crystal's pattern can be another.", "It isn't an altermagnet, since a translation takes one spin's atoms to the other's, which makes the two spins' bands the same at every k-point. Of the orders that were searched, the best altermagnet lies 14 meV per U higher.", "The remaining notes are on the crystal's structure and ground state.", "The magnetic order is undecided, since the lowest states are too close to rank with confidence."]}}